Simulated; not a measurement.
{"formula": "Ca3AlBi3", "space_group": "Cmce", "property": "Bader charges", "method": {"name": "r²SCAN+rVV10, with Bader's analysis of the density", "program": "our DFT code", "known_error": "In our tests on over 100 crystals, our DFT code's and VASP's mean charges of an element differed by 0.01 e in the median, and by about 0.3 e at most, in perchlorates, where our DFT code's match a calculation with all the electrons."}, "notes": ["Sites are numbered by element in the order of the structure's list, and are given only where an element's atoms differ by 0.05 e or more.", "A Bader charge is not an oxidation state: in a salt it's usually smaller, and in an alloy it also counts how the atoms share the space.", "Our own script averages the atoms' charges, and gives any maximum of the density on a bond between two like atoms of a non-metal or metalloid to those atoms.", "The values leave out spin–orbit coupling.", "The remaining notes are on the crystal's structure and ground state.", "Without spin–orbit coupling, the gap in r²SCAN+rVV10 of a compound of Pb, Bi or Po can be far wider than the real one, as it is in PbTe and Bi₂Te₃.", "With spin–orbit coupling a gap in r²SCAN+rVV10 is usually too narrow, so it needn't be nearer the real one than the gap without."], "caution": "The crystal's structure or ground state is in some doubt; see the notes after the results.", "structure": {"cell": {"a": 20.029, "b": 6.748, "c": 13.183}, "sites": [["Ca", "8f", 0, 0.1949, 0.1416], ["Ca", "16g", 0.1771, 0.203, 0.8732], ["Al", "8d", 0.4129, 0, 0], ["Bi", "8f", 0, 0.2234, 0.3837], ["Bi", "16g", 0.1624, 0.2256, 0.6278]], "relaxed_in": "r²SCAN+rVV10", "starting_structure": "a calculated one from the Alexandria database"}, "values": {"mean_charges_e": {"Ca": 1.41, "Al": 1.32, "Bi": -1.85}, "charges_of_unlike_sites_e": {"Bi1": -1.81, "Bi2": -1.87}, "mean_basin_volumes_Å3": {"Ca": 16.1, "Al": 12.0, "Bi": 54.1}}, "ground_state": {"method": "r²SCAN+rVV10", "program": "our DFT code", "energy_above_hull_meV_per_atom": 29, "magnetic_order": "none"}, "notes_on_the_results": {"notes": ["The remaining notes are on the crystal's structure and ground state.", "The crystal lies 29 meV per atom above another structure of this formula, one built by analogy with a form of Ca₃AlSb₃, in space group Pnma."]}, "run_times": {"this_property": ["Our DFT code, r²SCAN+rVV10 single point with Bader charges (28 atoms, 48 k-points): 37 s on 16 vCPUs (Intel Xeon)."]}}